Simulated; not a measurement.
{"formula": "LaZnInSe3", "space_group": "P2_1/m", "property": "band gap", "method": {"name": "HSE06, without phonons or spin–orbit coupling, but for the values that name the coupling", "program": "dft", "known_error": "In our tests on 150 semiconductors to which it gave 1 to 4 eV, HSE06 missed the measured gap by 0.3 eV on average, and was up to about 1 eV too narrow in ionic ones."}, "notes": ["HSE06's band edges were sought on its k-mesh, at points where the ground state's bands lie at or near their edges, and where its own levels pointed to a narrower gap. So a place that symmetry doesn't fix is usually taken from those bands, and is only rough.", "Coordinates of k are in the reciprocal axes of the conventional cell."], "caution": "The crystal's structure or ground state is in some doubt; see the notes after the results.", "structure": {"cell": {"a": 7.761, "b": 4.234, "c": 9.996, "beta": 99.1}, "sites": [["La", "2e", 0.2642, 0.25, 0.0857], ["Zn", "2e", 0.5384, 0.25, 0.6177], ["In", "2e", 0.8936, 0.25, 0.3414], ["Se", "2e", -0.0157, 0.25, 0.8402], ["Se", "2e", 0.3025, 0.25, 0.4156], ["Se", "2e", 0.459, 0.25, 0.8416]], "relaxed_in": "r²SCAN+rVV10", "starting_structure": "a calculated one from the Open Quantum Materials Database"}, "values": {"band_gap_eV": 2.03, "gap_type": "indirect", "valence_top_at": "near k = (0.33, 0, −0.33)", "conduction_bottom_at": "Γ", "least_direct_gap_eV": 2.2, "least_direct_gap_at": "near k = (0.4, 0, −0.23)", "band_gap_with_spin_orbit_eV": 2.01}, "ground_state": {"method": "r²SCAN+rVV10", "program": "dft", "energy_above_hull_meV_per_atom": 95, "band_gap_eV": 1.7, "magnetic_order": "none"}, "notes_on_the_results": {"notes": ["The gap with spin–orbit coupling is HSE06's, less the 0.02 eV that the coupling takes from the gap in r²SCAN on this structure.", "The remaining notes are on the crystal's structure and ground state.", "The crystal's relaxation moved far from the starting structure."]}, "run_times": {"this_property": ["HSE06 single point with band energies (12 atoms, 30 k-points, bands at 11 k-points): 33 s on 16 vCPUs (Intel Xeon).", "r²SCAN single point, 2 runs (12 atoms): 16 s (30 k-points) and 33 s (120 k-points) on 4 vCPUs (Intel Xeon).", "r²SCAN single point with band energies, 2 runs (12 atoms, 30 k-points): 8 s (bands at 89 k-points) and 19 s (bands at 52 k-points) on 16 vCPUs.", "r²SCAN single point with band energies (12 atoms, 30 k-points, bands at 30 k-points): 29 s on 4 vCPUs (Intel Xeon).", "r²SCAN+SOC single point with band energies (12 atoms, 30 k-points, with a search for the band edges over many further k-points): 78 s on 16 vCPUs (Intel Xeon).", "Together these used 42 vCPU-minutes.", "Of these, the runs added for a study of the band edges with spin–orbit coupling (methods run: r²SCAN, r²SCAN+SOC) used 33 vCPU-minutes.", "A calculation may also rest on runs that weren't added for it."]}}